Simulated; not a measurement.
{"formula": "CoP3", "space_group": "Im-3", "property": "the elastic constants, and the bulk, shear and Young's moduli", "method": {"name": "small strains, starting from the crystal as relaxed in r²SCAN", "program": "our DFT code", "run_in": "r²SCAN", "as_run": ["Our DFT code strained the relaxed crystal, in r²SCAN."], "in_general": "The cell is strained slightly along each independent direction, its atoms are relaxed, and the elastic constants are read from the stresses, in the ground state's own method and magnetic order. The moduli are Hill's means for a dense polycrystal at 0 K. They say how a perfect crystal gives at first, and nothing of when it yields or breaks. Our DFT code, VASP or ABINIT gives the forces and stresses, and our own scripts fit the constants to them. Outside our DFT code they also relax the atoms, and they correct VASP's stress for its cutoff."}, "notes": ["Our DFT code strained the relaxed crystal, in r²SCAN."], "structure": {"cell": {"a": 7.69}, "sites": [["Co", "8c", 0.25, 0.25, 0.25], ["P", "24g", 0, 0.1455, 0.3479]], "relaxed_in": "r²SCAN", "starting_structure": "a measured one from the Crystallography Open Database"}, "values": {"bulk_modulus_in_GPa": 158, "shear_modulus_in_GPa": 131, "Young's_modulus_in_GPa": 308}, "notes_on_the_results": {"notes": ["Elastic constants in GPa (atoms relaxed under strains of about 2%): C₁₁ = 344, C₁₂ = 64.7, C₄₄ = 125.", "A polycrystal, by Hill's mean: bulk modulus 158 GPa, shear modulus 131 GPa, Young's modulus 308 GPa, Poisson's ratio 0.18."]}, "run_times": {"this_calculation": ["Our DFT code, r²SCAN relaxation in a fixed cell for the elastic constants, 2 runs (16 atoms, 10×10×10 k-mesh, 5 steps): 1.9 to 3.5 min each on 16 vCPUs."]}}